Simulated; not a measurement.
{"formula": "CdO", "space_group": "R3m", "property": "vacancy", "of": {"defect": "Cd vacancy", "charge": 0}, "method": {"name": "r²SCAN supercell, relaxed in a fixed cell", "program": "dft", "known_error": "In 25 pure metals the vacancy's energy was 0.3 eV from the measured one on average and up to 1.1 eV off, and five vacancies other than O's in compounds with a gap were 0.2 to 1.1 eV too low; no alloy or metallic compound was checked, and of magnetic compounds only two oxides, whose O vacancies were 0.3 and 0.9 eV too high."}, "notes": ["Only the neutral defect was calculated, though in a crystal with a gap a charged one may cost less.", "An element's sites are numbered in the order in which the structure lists them.", "The remaining notes are on the crystal's structure and ground state.", "The gap of an oxide of Zn, Cd, In or tetravalent Sn in r²SCAN is often half the real one."], "values": {"formation_energy_with_its_atom_put_in_its_element_eV": null, "element_as": null, "change_of_net_moment_muB": null}, "structure": {"cell": {"a": 3.618, "c": 25.872}, "sites": [["Cd", "3a", 0, 0, 0], ["Cd", "3a", 0, 0, 0.2219], ["Cd", "3a", 0, 0, 0.4441], ["O", "3a", 0, 0, 0.0852], ["O", "3a", 0, 0, 0.3075], ["O", "3a", 0, 0, 0.5293]], "relaxed_in": "r²SCAN", "starting_structure": "a calculated one from the Alexandria database"}, "ground_state": {"method": "r²SCAN", "program": "dft", "energy_above_hull_meV_per_atom": 84, "magnetic_order": "none"}, "notes_on_the_results": {"notes": ["Its energy isn't settled. The electrons or holes that it frees crowd the bands of so small a supercell, which can make its energy far too high. In a supercell of 72 atoms that repeats every 10.9 Å, the calculation gave 5.03 eV for the vacancy on Cd2, against hcp Cd (space group P6_3/mmc). That is after 1.34 eV was taken off, by an estimate, for electrons or holes that crowd the bands. The cell's net moment changed by 0.06 μB. A lone vacancy's energy in this crystal may be very different, so nothing here counts as a value. A learned potential (PET-OMat) gave DFT its first guess. Six further starting structures for DFT had a new bond between two of the vacancy's anions. One of those gave the lowest form.", "The remaining notes are on the crystal's structure and ground state.", "The crystal lies 84 meV per atom above another structure of this formula, a measured one (COD 9006671) in space group Fm-3m."]}, "run_times": {"this_property": ["The learned potential PET-OMat, relaxations of a supercell with a vacancy (71 atoms, 3 defect positions): 57 s on 16 vCPUs (AMD EPYC).", "r²SCAN relaxation in a fixed cell, 21 runs (12 k-points): from 52 s (71 atoms, 4 steps) to 7.0 min (71 atoms, spin-polarised, 4 steps) on 16 vCPUs, summing to 36 min.", "r²SCAN single point, 43 runs (71 atoms, spin-polarised): from 58 s (12 k-points) to 4.0 min (36 k-points) on 16 vCPUs, summing to 79 min.", "r²SCAN single point, 2 runs (6 atoms): 10 s (144 k-points) and 17 s (432 k-points) on 4 vCPUs (AMD EPYC).", "Together these used 31 vCPU-hours.", "Its runs, timed or not, include those on the perfect crystal, but not any shared ones behind its element's energy."]}}